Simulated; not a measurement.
{"formula": "YbNi", "space_group": "Pnma", "property": "magnetic ground state among collinear orders", "method": {"name": "r²SCAN", "program": "dft", "known_error": "On compounds of Ce, Yb and the actinides in our tests, it told rightly whether a magnet has a net moment or is an antiferromagnet in 29 of 41, and gave moments to 30 of 43 that have no magnetic order."}, "notes": ["The moments are spins alone, and a site's is that within a sphere whose radius is about 0.4 of its atom's shortest bond.", "The values with spin–orbit coupling rest on a further run, with no atom moved and the spins started along c. All the others leave it out.", "r²SCAN binds trivalent Yb too weakly, by about 0.6 eV for each Yb atom beyond its usual error, and divalent YbCl₂ by 0.4, in our tests against measurement. It also puts Yb's filled 4f levels too high, which narrows the gap of a compound of divalent Yb or closes it."], "caution": "Some of these results are doubtful; see the notes after them.", "structure": {"cell": {"a": 7.305, "b": 3.94, "c": 5.469}, "sites": [["Yb", "4c", 0.1786, 0.25, 0.1206], ["Ni", "4c", 0.0295, 0.25, 0.6087]], "relaxed_in": "r²SCAN", "starting_structure": "a calculated one from the Materials Project"}, "values": {"magnetic_order": "antiferromagnetic", "kind_of_order_is_decided_in_this_method": false, "net_moment_μB_per_formula_unit": 0.0, "site_moments_μB": {"Yb": [0.32, -0.32]}, "with_spin_orbit": {"sizes_of_spin_moments_μB": {"Yb": 0.17}}, "without_it_on_the_same_k_points": {"sizes_of_spin_moments_μB": {"Yb": 0.32}}, "list_of_orders": [{"order": "spins opposed in half of the Yb–Yb pairs at 3.53 Å, half at 3.92 Å and 3/4 at 5.46 Å", "energy_meV_per_magnetic_atom": -2.3}, {"order": "the ground state's order (spins opposed in half of the Yb–Yb pairs at 3.53 Å, all at 3.92 Å and half at 5.46 Å)", "energy_meV_per_magnetic_atom": -2.1}, {"order": "spins opposed in 1/3 of the Yb–Yb pairs at 3.53 Å, all at 3.92 Å and half at 5.46 Å", "energy_meV_per_magnetic_atom": -1.9}, {"order": "spins opposed in half of the Yb–Yb pairs at 3.53 Å, none at 3.92 Å and all at 5.46 Å", "energy_meV_per_magnetic_atom": -1.7}, {"order": "spins opposed in all of the Yb–Yb pairs at 3.53 Å, none at 3.92 Å and none at 5.46 Å", "energy_meV_per_magnetic_atom": -1.1}, {"order": "parallel spins", "energy_meV_per_magnetic_atom": 0}]}, "ground_state": {"method": "r²SCAN", "program": "dft", "energy_above_hull_meV_per_atom": 4}, "notes_on_the_results": {"notes": ["By their coarse meshes of k-points, the list's energies can be several meV off.", "The magnetic order is undecided, since the lowest states are too close to rank with confidence. One of them has a net moment of 0.3 μB per formula unit, and the values are for another. Spins are opposed in half of the Yb–Yb pairs at 3.53 Å and in all at 3.92 Å. DFT often gives a metal weak moments that the real one lacks, so this one's may not be real.", "This is the lowest state found from 14 collinear starts. The list's distances and energies, per Yb, are from rougher runs with fewer k-points, on the structure relaxed from parallel spins. With the full k-points, and relaxed only where that promised a gain, this state lies 2.4 meV per Yb below parallel spins. Relaxing this order promised next to no gain, so its structure is the one to which the parallel start relaxed. The order that is lowest in the list ends 0.2 meV per Yb above this one. The list leaves out further states, from −1.6 up.", "Spin–orbit coupling takes the ground state's density of states at the Fermi level from 2.07 to 4.51 per eV per atom. So large a change may come from a sharp peak, and is then unreliable."]}}